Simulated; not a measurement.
{"formula": "MnGa4O8", "space_group": "C2/m", "property": "magnetic ground state among collinear orders", "method": {"name": "r²SCAN+U (U = 1.7 eV on Mn)", "program": "dft", "known_error": "On oxides and halides with a U in our tests, it told rightly whether a magnet has a net moment or is an antiferromagnet in 158 of 184, missed measured ordered moments by 0.3 μB on average, and gave an order to 10 of 11 that really have none. Its competing phases and elements may have used one too. Put on one zero, their energies agreed within 0.13 meV per atom in nine of ten, but about one magnetic run in fifty ended in another state."}, "notes": ["The moments are spins alone, and a site's is that within a sphere whose radius is about 0.4 of its atom's shortest bond.", "A label such as O4 counts that element's sites, in the structure's order.", "In our tests on oxides, the gap in r²SCAN with a U missed measured ones by 0.5 eV on average, and was about as often too wide as too narrow."], "caution": "Some of these results are doubtful; see the notes after them.", "structure": {"cell": {"a": 12.173, "b": 3, "c": 9.39, "beta": 124.56}, "sites": [["Mn", "2a", 0, 0, 0], ["Ga", "4i", 0.2415, 0, 0.6395], ["Ga", "4i", 0.4647, 0, 0.2835], ["O", "4i", 0.1104, 0, 0.6968], ["O", "4i", 0.1601, 0, 0.2186], ["O", "4i", 0.3543, 0, 0.5368], ["O", "4i", 0.4398, 0, 0.07]], "relaxed_in": "r²SCAN+U (U = 1.7 eV on Mn)", "starting_structure": "a calculated one, made by putting other elements into a structure from the Materials Project or the Crystallography Open Database and relaxing it with the learned potential PET-OMat"}, "values": {"magnetic_order": "ferromagnetic", "kind_of_order_is_decided_in_this_method": false, "net_moment_μB_per_formula_unit": 3.0, "magnetisation_T": 0.25, "site_moments_μB": {"Mn": 2.61, "O4": -0.04}, "list_of_orders": [{"order": "parallel spins", "energy_meV_per_magnetic_atom": 0}, {"order": "spins opposed in none of the Mn–Mn pairs at 3.00 Å, all at 6.27 Å and none at 7.91 Å", "energy_meV_per_magnetic_atom": 0.1}, {"order": "spins opposed in none of the Mn–Mn pairs at 3.00 Å, none at 6.27 Å and all at 7.91 Å", "energy_meV_per_magnetic_atom": 0.7}, {"order": "spins opposed in none of the Mn–Mn pairs at 3.00 Å, all at 6.27 Å and all at 7.91 Å", "energy_meV_per_magnetic_atom": 0.9}, {"order": "spins opposed in all of the Mn–Mn pairs at 3.00 Å, half at 6.27 Å and half at 7.91 Å", "energy_meV_per_magnetic_atom": 24}]}, "ground_state": {"method": "r²SCAN+U", "program": "dft", "energy_above_hull_meV_per_atom": 4}, "notes_on_the_results": {"notes": ["By their coarse meshes of k-points, the list's energies can be several meV off.", "The magnetic order is undecided, since the lowest states are too close to rank with confidence. One of them has opposed spins and no net moment, and the values are for another.", "This is the lowest state found from nine collinear starts. The list's distances and energies, per Mn, are from rougher runs with fewer k-points, on the structure relaxed from parallel spins. With the full k-points, and relaxed only where that promised a gain, the best other state lies 0.1 meV per Mn higher. The list leaves out further states, from +10.3 up."]}}